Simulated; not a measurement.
{"formula": "CaV2O6", "space_group": "C2/m", "property": "phonon spectrum", "method": {"name": "harmonic phonons by finite displacements in r²SCAN", "program": "The DFT code for the forces and phonopy 4.13 for the interpolation, with our own scripts for the force constants and sums", "known_error": "In our tests of r²SCAN on insulators without moments, the highest optical frequency at Γ, without any longitudinal shift, was typically 1.3% from the measured one (91 crystals) and the entropy at 298 K 1.2% (62), with nine in ten within about 6 and 4%, but one soft polar mode was 30% too low."}, "notes": ["The force constants are from frozen waves at 6 distinct wavevectors, on a superlattice that is at least 7 Å across.", "The LO–TO splitting is from Born charges and ε∞ found by perturbation theory with r²SCAN.", "The optical frequencies at Γ are without the shift of the longitudinal modes.", "The sums over the modes are given whether or not the crystal survives to each temperature, and leave out anharmonicity and thermal expansion.", "An instability between the calculated wavevectors could be missed, as could a weak one to a uniform strain.", "The Debye temperature is that of a Debye spectrum with the same mean frequency, and can lie far from the usual one, which rests on the sound waves.", "The dispersion's lines are in the reciprocal axes of the conventional cell, and run from Γ up to the wave that doubles the primitive cell. A point with * is interpolated, which is least sure for the lowest branches, and can make a real mode imaginary. At ζ = 0 the longitudinal modes have their shift for that direction. On a superlattice under 10 Å across, a low mode with * can be off by half or more, as one was in our test of HfVGe. Here the interpolation may well make the lowest modes too soft.", "Wavevectors q are in the reciprocal axes of the conventional cell.", "The remaining notes are on the crystal's structure and ground state.", "In our tests on thirteen oxides of pentavalent V, the gap in r²SCAN was from 13% narrower than the measured one to 30% wider, and more often wider."], "caution": "Some of these results are doubtful; see the notes after them.", "structure": {"cell": {"a": 10.114, "b": 3.636, "c": 7.132, "beta": 103.49}, "sites": [["Ca", "2a", 0, 0, 0], ["V", "4i", 0.2363, 0, 0.6712], ["O", "4i", 0.0903, 0, 0.7284], ["O", "4i", 0.246, 0, 0.3964], ["O", "4i", 0.3601, 0, 0.8739]], "relaxed_in": "r²SCAN", "starting_structure": "a calculated one from the Materials Project"}, "values": {"has_imaginary_modes": false, "highest_frequency_cm-1": 1050, "optical_frequencies_at_gamma_cm-1": [113, 124, 156, 158, 162, 202, 246, 246, 250, 253, 318, 339, 340, 361, 392, 438, 487, 554, 604, 729, 839, 894, 960, 1001], "highest_longitudinal_frequency_at_gamma_cm-1": 1050, "frequencies_at_zone_boundary_cm-1": {"q = (1, 0, 1/2)": [44, 45, 74, 94, 136, 153, 156, 161, 200, 240, 245, 246, 265, 319, 336, 339, 353, 398, 424, 488, 554, 624, 729, 848, 944, 982, 1044], "q = (0, 0, 1/2)": [47, 74, 81, 105, 131, 143, 169, 172, 182, 213, 242, 249, 307, 323, 343, 354, 367, 390, 425, 487, 554, 640, 729, 897, 907, 992, 1000], "q = (1/2, 1/2, 0)": [48, 106, 107, 126, 134, 169, 207, 213, 249, 266, 278, 298, 309, 358, 362, 397, 397, 407, 410, 499, 506, 746, 754, 869, 875, 966, 980], "q = (1/2, 1/2, 1/2)": [65, 93, 108, 132, 152, 162, 200, 208, 269, 271, 275, 277, 312, 363, 370, 390, 390, 405, 406, 500, 501, 746, 758, 861, 882, 968, 978], "q = (1, 0, 0)": [70, 78, 78, 105, 126, 139, 165, 176, 181, 241, 244, 248, 266, 320, 337, 349, 355, 408, 447, 488, 553, 597, 729, 864, 896, 1016, 1036]}, "dispersion_cm-1": {"(ζ, 0, 0)": {"ζ = 0": [0, 0, 0, 113, 125, 156, 158, 162, 246, 246, 250, 253, 261, 318, 339, 340, 372, 392, 438, 487, 554, 605, 729, 880, 894, 1001, 1042], "ζ = 1/2*": [11, 47, 51, 115, 135, 144, 148, 165, 228, 243, 245, 247, 271, 325, 326, 351, 361, 399, 443, 487, 553, 601, 729, 871, 896, 1008, 1040], "ζ = 1": [70, 78, 78, 105, 126, 139, 165, 176, 181, 241, 244, 248, 266, 320, 337, 349, 355, 408, 447, 488, 553, 597, 729, 864, 896, 1016, 1036]}, "(0, ζ, 0)": {"ζ = 0": [0, 0, 0, 113, 124, 156, 160, 162, 202, 246, 251, 253, 262, 318, 339, 361, 392, 401, 438, 554, 604, 729, 775, 839, 894, 960, 1001], "ζ = 1/2*": [42, 107, 109, 130, 137, 158, 199, 224, 251, 272, 274, 295, 310, 355, 364, 395, 397, 402, 416, 492, 512, 742, 759, 863, 880, 966, 980], "ζ = 1": [70, 78, 78, 105, 126, 139, 165, 176, 181, 241, 244, 248, 266, 320, 337, 349, 355, 408, 447, 488, 553, 597, 729, 864, 896, 1016, 1036]}, "(0, 0, ζ)": {"ζ = 0": [0, 0, 0, 113, 132, 156, 158, 162, 210, 246, 246, 253, 298, 318, 339, 340, 363, 392, 438, 487, 554, 639, 729, 894, 910, 990, 1001], "ζ = 1/4*": [32, 52, 57, 108, 133, 146, 159, 167, 204, 231, 243, 249, 304, 328, 331, 350, 365, 391, 432, 487, 554, 639, 729, 895, 909, 991, 1001], "ζ = 1/2": [47, 74, 81, 105, 131, 143, 169, 172, 182, 213, 242, 249, 307, 323, 343, 354, 367, 390, 425, 487, 554, 640, 729, 897, 907, 992, 1000]}}, "density_of_states": {"bin_width_cm-1": 100, "percent_of_modes": [8, 19, 18, 21, 7, 5, 2, 5, 6, 7, 2]}, "mean_frequency_cm-1": 401, "mean_frequency_by_element_cm-1": {"Ca": 205, "V": 387, "O": 438}, "debye_temperature_of_the_mean_frequency_K": 769, "widest_gap_cm-1": 57, "branch_groups": [{"branches": 19, "range_cm-1": [0, 447], "kinetic_energy_percent": {"O": 61, "V": 24, "Ca": 16}}, {"branches": 4, "range_cm-1": [482, 782], "kinetic_energy_percent": {"O": 85, "V": 14}}, {"branches": 4, "range_cm-1": [839, 1050], "kinetic_energy_percent": {"O": 76, "V": 23}}], "zero_point_energy_meV_per_atom": 74.5, "vibrational_free_energy_meV_per_atom": {"50 K": 74, "100 K": 73, "200 K": 63, "298 K": 46, "600 K": -39, "1000 K": -206}, "vibrational_entropy_J_per_K_mol_atoms": {"50 K": 1.5, "100 K": 5.2, "200 K": 13.0, "298 K": 19.5, "600 K": 33.9, "1000 K": 45.8}, "isochoric_heat_capacity_J_per_K_mol_atoms": {"50 K": 3.1, "100 K": 7.9, "200 K": 14.6, "298 K": 18.1, "600 K": 22.5, "1000 K": 24.0}, "isochoric_specific_heat_at_298_K_J_per_g_K": 0.686, "mean_on_site_force_constant_N_per_m": {"Ca": 121, "V": 687, "O": 258}, "rms_displacement_along_one_axis_at_298_K_Å": null, "rms_displacement_along_one_axis_at_0_K_Å": null, "rms_displacement_by_axis_at_298_K_Å": null}, "measured": ["Measured: heat capacity 166.8 J/(mol K) (single crystal, 298 K).", "Measured: heat capacity 166.2 J/(mol K) (295.93 K).", "Measured: heat capacity 170.75 J/(mol K), or 18.972 J/(K·mol of atoms) (298 K).", "Measured: highest zone-centre phonon 958 cm⁻¹ (powder, Raman spectroscopy).", "Measured: standard entropy 179.1 J/(mol K) (single crystal, 298 K).", "Measured: standard entropy 179.1 J/(mol K), or 19.9 J/(K·mol of atoms) (single crystal, 298 K).", "Measured: standard entropy 179.2 J/(mol K) (298 K)."], "ground_state": {"method": "r²SCAN", "program": "dft", "energy_above_hull_meV_per_atom": 0, "magnetic_order": "none"}, "notes_on_the_results": {"notes": ["No mode is imaginary at the wavevectors that were calculated. Between them the interpolation dips to 26i cm⁻¹ in a few modes, which is probably its own error. Calculated directly at q = (1/3, 0, 1/6), where it gave 23i, the lowest mode is 31 cm⁻¹.", "The zone's boundary is listed only where a wave doubles the cell. The softest mode there has 43% of its kinetic energy on V, 41% on O and 16% on Ca. O moves furthest.", "The displacements are unsettled and may be far off, and the sums at 50 to 200 K are less sure than the rest, since they rest on the longest waves, which the interpolation makes too soft.", "The remaining notes are on the crystal's structure and ground state.", "Only estimates put some other structures of this formula higher, so one may still be lower. They rest partly on a stored DFT result in the DFT code's r²SCAN, and partly on a structure that a learned potential relaxed, and DFT didn't."]}, "run_times": {"this_property": ["r²SCAN single point, 82 runs: from 8 s (9 atoms, 120 k-points) to 95 s (18 atoms, 64 k-points) on 4 vCPUs, summing to 49 min.", "r²SCAN single point, 9 runs (54 atoms, 20 k-points): 41 to 74 s each on 16 vCPUs, summing to 8.3 min.", "r²SCAN DFPT permittivity and Born charges with their ground state (9 atoms, 100 k-points): 2.3 min on 16 vCPUs (Intel Xeon).", "phonopy, phonon spectrum and thermal properties from given force constants (9 atoms): 4 s on 4 vCPUs (Intel Xeon).", "phonopy, phonon density of states from given force constants (9 atoms): 2 s on 4 vCPUs (Intel Xeon).", "phonopy, phonon dispersion from given force constants (9 atoms): 1 s on 4 vCPUs (Intel Xeon).", "Together these used 6.1 vCPU-hours."]}}